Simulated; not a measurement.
{"series": "Thermal ALD on ScSi(010) with SiH4 and then H2", "what_changes": "the metal's precursor", "about": "These values are gathered from the members' own records, and the series may have further members that aren't given here. A pair of members is compared in the methods that have both. The methods disagree on it if two put it in opposite orders, each by more than any stated margin, and it's otherwise too close to tell if one is within that margin. Signs are counted likewise. A percentage is null where the mean size is within the margin. Agreement between methods doesn't show that they're right.", "quantities": [{"quantity": "the lowest temperature at which the film grows, limited or not, in K"}, {"quantity": "the lowest temperature at which the precursor by itself goes on depositing its metal, or a carbide, nitride, oxide or phosphide of it, in K", "methods_and_checks": ["Our own mean-field simulations of thermal ALD on one face of the film, every 25 °C from 50 to 650 °C, with rate constants from plane-wave DFT: rev-vdW-DF2's structures and vibrations, and each functional's single points. Doses are 10 Pa of the precursor for 2 s and 100 Pa of each co-reactant for 10 s. optB88-vdW is close kin to rev-vdW-DF2, and RPBE has no dispersion, which can give a molecule a false barrier to landing. The model has only the film's own surface and buries free carbon only where a quantity says so, so it can miss the decomposition that ends a real window. It assumes that by-products never return, so that an uphill cycle can run, that a dose of Si or B limits itself, and that just one layer of a compound film can react in a cycle, and mixes freely. It also assumes that H and a co-reactant's own species don't crowd the precursor's, though in DFT's layers they do. Many windows rest on that, so a note gives rev-vdW-DF2's value with shared crowding where it differs. Each cycle has its own list of steps, whose choice can change a carbon-bearing precursor's growth hundreds of times, and decide whether there is any. A full layer can jam, since a step's products need their whole size in it, which can give a false lack of growth. Growth can be very sensitive to those sizes: making one residue 7% smaller cut one cycle's a hundredfold, and giving fragments that differ only in H their own sizes, in place of one, moved some onsets by over 200 K, in several functionals alike. Growth counts as the film's where it's near its composition, the precursor doesn't go on depositing with its residues, and no one foreign solid stays favoured, with over one atom a nm² of its foreign elements on the face, through all the doses (in unlimited growth, the precursor's) of the last cycle, or of most of the last ones where they swing. One usually is after some dose, so a real film may be impure. Growth doesn't count as self-limited where a longer dose of the precursor, or of a co-reactant with Al or Zn, was found to raise the deposit steeply, to several layers. All four functionals put every checked deposition from a halide, a carbonyl or RuO4 too far uphill, by about half of its enthalpy's mean size, so a lack of growth, or etching, may be false even where they agree. This model missed our pass mark against published processes (70% of each outcome right, and temperatures within 50 K, better than guessing their median and 75% in order). So did an earlier version, whose cases guided its changes. It ran at its own doses, on flat faces, and is fitted to no case, but wasn't built blind to any. Growth counted, self-limited or not, at any temperature that the paper tried, unless one foreign solid stayed favoured. The figures are rev-vdW-DF2's. Its new cases are too few for a pass. Of 6 processes that grew the metal, it grew it in 3, but all of those are just old cases with one more dose. In 6 that grew an oxide or a nitride, it grew no metal, but nothing else either. For 7 precursors, its temperatures of decomposition were a mean 219 K from the published ones (42% of the absolute temperature; +162 K with its sign), or 120 K (23%; +40 K) if their carbon can become graphite, against 85 K for guessing their median. Many of the published ones are only upper bounds, and one is disputed. On the old cases, which are no test of the changes, it grew the metal in 19 of the 24 that did (RPBE in 4, and rev-vdW-DF2 in 2 if every adsorbate crowds every other), and wrongly in 3 of the 11 that didn't. It was off by 78 K (16%; +58 K) in 18 lowest reported temperatures of growth, against 47 K for guessing, and by 267 K (50%; +255 K) in 8 of decomposition, or 126 K (24%; +37 K) with graphite, against 86 K. Temperatures outside 50 to 650 °C count as those ends, and without graphite 9 of the 15 precursors didn't decompose below 650 °C. Most of the processes that grew the metal burn the ligands of Ru, Rh or Ir, and none confirms the model's growth from a chloride, or of a silicide or an aluminide. The model also missed our pass mark on published processes for Co, Cu, Ni, Pt, W and four nitrides, with no silicide or aluminide among them. They were listed beforehand, but the model was then changed after runs on closely related cycles, and a few weren't calculated. In rev-vdW-DF2 it grew the metal in 13 of 15 that did (7 if every adsorbate crowds every other, and 4 in RPBE), though two of those were only a Cu precursor's own decomposition. The count stayed at 13 until more of nitrogen's steps were added, which made it 14, but that came after these results had been seen, so the gain is no test. It grew the metal in just 2 of 12 more that had been set aside as poorer tests. It grew a conducting nitride in 2 of 10 that did, and only from 450 °C. Of 28 that gave an oxide, another nitride or nothing, it wrongly grew the conductor in 11 (4 with that crowding), and nothing in 14. With O₂ or O₃ as the only co-reactant, all 12 processes of Co, Cu, Ni and W really gave oxides, but it gave the metal in 7. It was off by a mean 122 K (23% of the absolute temperature; +89 K with its sign) in 11 lowest reported temperatures of growth, most of all on the nitrides, against 79 K for guessing their median. In 11 temperatures of decomposition, many only bounds and none on Cu or Ni, it was off by 264 K (51%; +264 K), or 135 K (26%; +84 K) with graphite, against 66 K. Those figures count as 650 °C the 2 that didn't grow below that, and the 7 that didn't decompose (1 with graphite)."], "members": [{"member": "Sc(Me-amd)3", "note": "No temperature can be given in rev-vdW-DF2, r²SCAN+rVV10, optB88-vdW and RPBE. With shared crowding, 748 K. The precursor's carbon has no sink in the model's main runs, so any that stays shuts the face, and limits the growth by assumption. A lack of deposition by the precursor alone, or a window's upper end, is therefore no sign that it's stable. In the other limit, if its carbon can also become graphite with no barrier, which may be too easy, the precursor alone first goes on depositing at 475 °C in rev-vdW-DF2. Only bare C atoms and chains become graphite, so any other fragments can jam the face, and delay that by over 100 K. Near or below the simulated amounts of N*, DFT's layers rebuild the face or react, so their saturation is unsure, and a real face may go on reacting."}, {"member": "Sc(Me-amd)Cp2", "note": "No temperature can be given in rev-vdW-DF2, r²SCAN+rVV10, optB88-vdW and RPBE. As the precursor lands, a ligand already lets go of much of its hold on the metal, so its binding includes that, and its first barriers aren't those of the whole molecule. Whether a search finds such a form is partly chance, and can make similar precursors' binding differ by over 2 eV. The precursor's carbon has no sink in the model's main runs, so any that stays shuts the face, and limits the growth by assumption. A lack of deposition by the precursor alone, or a window's upper end, is therefore no sign that it's stable. In the other limit, if its carbon can also become graphite with no barrier, which may be too easy, the precursor alone first goes on depositing at 450 °C in rev-vdW-DF2. Only bare C atoms and chains become graphite, so any other fragments can jam the face, and delay that by over 100 K. Near or below the simulated amounts of N*, DFT's layers rebuild the face or react, so their saturation is unsure, and a real face may go on reacting."}, {"member": "Sc(MeCp)3", "note": "No temperature can be given in r²SCAN+rVV10 and RPBE. With shared crowding, 623 K. Any metal from the precursor by itself grows at this compound face's rates, though it would soon cover the face, so such growth may be false. As the precursor lands, a ligand already lets go of much of its hold on the metal, so its binding includes that, and its first barriers aren't those of the whole molecule. Whether a search finds such a form is partly chance, and can make similar precursors' binding differ by over 2 eV. The precursor's carbon has no sink in the model's main runs, so any that stays shuts the face, and limits the growth by assumption. A lack of deposition by the precursor alone, or a window's upper end, is therefore no sign that it's stable. In the other limit, if its carbon can also become graphite with no barrier, which may be too easy, the precursor alone first goes on depositing at 325 °C in rev-vdW-DF2. Only bare C atoms and chains become graphite, so any other fragments can jam the face, and delay that by over 100 K.", "rev-vdW-DF2": 923.0, "optB88-vdW": 748.0}, {"member": "Sc(N(CH3)2)3", "note": "With shared crowding, 673 K. Any metal from the precursor by itself grows at this compound face's rates, though it would soon cover the face, so such growth may be false. The precursor's carbon has no sink in the model's main runs, so any that stays shuts the face, and limits the growth by assumption. A lack of deposition by the precursor alone, or a window's upper end, is therefore no sign that it's stable. In the other limit, if its carbon can also become graphite with no barrier, which may be too easy, the precursor alone first goes on depositing at 425 °C in rev-vdW-DF2. Only bare C atoms and chains become graphite, so any other fragments can jam the face, and delay that by over 100 K. Near or below the simulated amounts of N*, DFT's layers rebuild the face or react, so their saturation is unsure, and a real face may go on reacting.", "rev-vdW-DF2": 698.0, "r²SCAN+rVV10": 773.0, "optB88-vdW": 698.0, "RPBE": 698.0}, {"member": "Sc(acac)3", "note": "No temperature can be given in rev-vdW-DF2, r²SCAN+rVV10, optB88-vdW and RPBE. With shared crowding, 898 K. As the precursor lands, a ligand already lets go of much of its hold on the metal, so its binding includes that, and its first barriers aren't those of the whole molecule. Whether a search finds such a form is partly chance, and can make similar precursors' binding differ by over 2 eV. The precursor's carbon has no sink in the model's main runs, so any that stays shuts the face, and limits the growth by assumption. A lack of deposition by the precursor alone, or a window's upper end, is therefore no sign that it's stable. In the other limit, if its carbon can also become graphite with no barrier, which may be too easy, the precursor alone still stops up to 650 °C in rev-vdW-DF2. Other residues, or fragments that don't reach bare C, can still shut the face, so that is no sign of stability either. Near or below the simulated amounts of O*, DFT's layers rebuild the face or react, so their saturation is unsure, and a real face may go on reacting."}, {"member": "ScBr3", "note": "None up to 923 K in rev-vdW-DF2, r²SCAN+rVV10, optB88-vdW and RPBE. In rev-vdW-DF2 ScBr3's dose is over 10,000 times its vapour pressure at 50 to 325 °C, so it would probably just condense there. The model doesn't let it, so any growth there may be false."}, {"member": "ScCl3", "note": "None up to 923 K in rev-vdW-DF2, r²SCAN+rVV10, optB88-vdW and RPBE. In rev-vdW-DF2 ScCl3's dose is over 10,000 times its vapour pressure at 50 to 350 °C, so it would probably just condense there. The model doesn't let it, so any growth there may be false."}, {"member": "ScCp2Cl", "note": "No temperature can be given in rev-vdW-DF2, r²SCAN+rVV10, optB88-vdW and RPBE. The precursor's carbon has no sink in the model's main runs, so any that stays shuts the face, and limits the growth by assumption. A lack of deposition by the precursor alone, or a window's upper end, is therefore no sign that it's stable. In the other limit, if its carbon can also become graphite with no barrier, which may be too easy, the precursor alone first goes on depositing at 400 °C in rev-vdW-DF2. Only bare C atoms and chains become graphite, so any other fragments can jam the face, and delay that by over 100 K."}, {"member": "ScCp3", "note": "No temperature can be given in rev-vdW-DF2, r²SCAN+rVV10, optB88-vdW and RPBE. As the precursor lands, a ligand already lets go of much of its hold on the metal, so its binding includes that, and its first barriers aren't those of the whole molecule. Whether a search finds such a form is partly chance, and can make similar precursors' binding differ by over 2 eV. The precursor's carbon has no sink in the model's main runs, so any that stays shuts the face, and limits the growth by assumption. A lack of deposition by the precursor alone, or a window's upper end, is therefore no sign that it's stable. In the other limit, if its carbon can also become graphite with no barrier, which may be too easy, the precursor alone first goes on depositing at 425 °C in rev-vdW-DF2. Only bare C atoms and chains become graphite, so any other fragments can jam the face, and delay that by over 100 K."}, {"member": "ScI3", "note": "None up to 923 K in rev-vdW-DF2, r²SCAN+rVV10, optB88-vdW and RPBE. In rev-vdW-DF2 ScI3's dose is over 10,000 times its vapour pressure at 50 to 325 °C, so it would probably just condense there. The model doesn't let it, so any growth there may be false."}]}, {"quantity": "the lowest temperature at which one dose of the precursor by itself leaves a C atom a nm² in broken ligands, in K", "methods_and_checks": ["Our own mean-field simulations of thermal ALD on one face of the film, every 25 °C from 50 to 650 °C, with rate constants from plane-wave DFT: rev-vdW-DF2's structures and vibrations, and each functional's single points. Doses are 10 Pa of the precursor for 2 s and 100 Pa of each co-reactant for 10 s. optB88-vdW is close kin to rev-vdW-DF2, and RPBE has no dispersion, which can give a molecule a false barrier to landing. The model has only the film's own surface and buries free carbon only where a quantity says so, so it can miss the decomposition that ends a real window. It assumes that by-products never return, so that an uphill cycle can run, that a dose of Si or B limits itself, and that just one layer of a compound film can react in a cycle, and mixes freely. It also assumes that H and a co-reactant's own species don't crowd the precursor's, though in DFT's layers they do. Many windows rest on that, so a note gives rev-vdW-DF2's value with shared crowding where it differs. Each cycle has its own list of steps, whose choice can change a carbon-bearing precursor's growth hundreds of times, and decide whether there is any. A full layer can jam, since a step's products need their whole size in it, which can give a false lack of growth. Growth can be very sensitive to those sizes: making one residue 7% smaller cut one cycle's a hundredfold, and giving fragments that differ only in H their own sizes, in place of one, moved some onsets by over 200 K, in several functionals alike. Growth counts as the film's where it's near its composition, the precursor doesn't go on depositing with its residues, and no one foreign solid stays favoured, with over one atom a nm² of its foreign elements on the face, through all the doses (in unlimited growth, the precursor's) of the last cycle, or of most of the last ones where they swing. One usually is after some dose, so a real film may be impure. Growth doesn't count as self-limited where a longer dose of the precursor, or of a co-reactant with Al or Zn, was found to raise the deposit steeply, to several layers. All four functionals put every checked deposition from a halide, a carbonyl or RuO4 too far uphill, by about half of its enthalpy's mean size, so a lack of growth, or etching, may be false even where they agree. This model missed our pass mark against published processes (70% of each outcome right, and temperatures within 50 K, better than guessing their median and 75% in order). So did an earlier version, whose cases guided its changes. It ran at its own doses, on flat faces, and is fitted to no case, but wasn't built blind to any. Growth counted, self-limited or not, at any temperature that the paper tried, unless one foreign solid stayed favoured. The figures are rev-vdW-DF2's. Its new cases are too few for a pass. Of 6 processes that grew the metal, it grew it in 3, but all of those are just old cases with one more dose. In 6 that grew an oxide or a nitride, it grew no metal, but nothing else either. For 7 precursors, its temperatures of decomposition were a mean 219 K from the published ones (42% of the absolute temperature; +162 K with its sign), or 120 K (23%; +40 K) if their carbon can become graphite, against 85 K for guessing their median. Many of the published ones are only upper bounds, and one is disputed. On the old cases, which are no test of the changes, it grew the metal in 19 of the 24 that did (RPBE in 4, and rev-vdW-DF2 in 2 if every adsorbate crowds every other), and wrongly in 3 of the 11 that didn't. It was off by 78 K (16%; +58 K) in 18 lowest reported temperatures of growth, against 47 K for guessing, and by 267 K (50%; +255 K) in 8 of decomposition, or 126 K (24%; +37 K) with graphite, against 86 K. Temperatures outside 50 to 650 °C count as those ends, and without graphite 9 of the 15 precursors didn't decompose below 650 °C. Most of the processes that grew the metal burn the ligands of Ru, Rh or Ir, and none confirms the model's growth from a chloride, or of a silicide or an aluminide. The model also missed our pass mark on published processes for Co, Cu, Ni, Pt, W and four nitrides, with no silicide or aluminide among them. They were listed beforehand, but the model was then changed after runs on closely related cycles, and a few weren't calculated. In rev-vdW-DF2 it grew the metal in 13 of 15 that did (7 if every adsorbate crowds every other, and 4 in RPBE), though two of those were only a Cu precursor's own decomposition. The count stayed at 13 until more of nitrogen's steps were added, which made it 14, but that came after these results had been seen, so the gain is no test. It grew the metal in just 2 of 12 more that had been set aside as poorer tests. It grew a conducting nitride in 2 of 10 that did, and only from 450 °C. Of 28 that gave an oxide, another nitride or nothing, it wrongly grew the conductor in 11 (4 with that crowding), and nothing in 14. With O₂ or O₃ as the only co-reactant, all 12 processes of Co, Cu, Ni and W really gave oxides, but it gave the metal in 7. It was off by a mean 122 K (23% of the absolute temperature; +89 K with its sign) in 11 lowest reported temperatures of growth, most of all on the nitrides, against 79 K for guessing their median. In 11 temperatures of decomposition, many only bounds and none on Cu or Ni, it was off by 264 K (51%; +264 K), or 135 K (26%; +84 K) with graphite, against 66 K. Those figures count as 650 °C the 2 that didn't grow below that, and the 7 that didn't decompose (1 with graphite)."], "members": [{"member": "Sc(Me-amd)3", "note": "None up to 923 K in RPBE. Perhaps lower in rev-vdW-DF2, r²SCAN+rVV10 and optB88-vdW. With shared crowding, 473 K. The precursor's carbon has no sink in the model's main runs, so any that stays shuts the face, and limits the growth by assumption. A lack of deposition by the precursor alone, or a window's upper end, is therefore no sign that it's stable. In the other limit, if its carbon can also become graphite with no barrier, which may be too easy, the precursor alone first goes on depositing at 475 °C in rev-vdW-DF2. Only bare C atoms and chains become graphite, so any other fragments can jam the face, and delay that by over 100 K. Near or below the simulated amounts of N*, DFT's layers rebuild the face or react, so their saturation is unsure, and a real face may go on reacting.", "rev-vdW-DF2": 323.0, "r²SCAN+rVV10": 323.0, "optB88-vdW": 323.0}, {"member": "Sc(Me-amd)Cp2", "note": "None up to 923 K in RPBE. With shared crowding, 548 K. As the precursor lands, a ligand already lets go of much of its hold on the metal, so its binding includes that, and its first barriers aren't those of the whole molecule. Whether a search finds such a form is partly chance, and can make similar precursors' binding differ by over 2 eV. The precursor's carbon has no sink in the model's main runs, so any that stays shuts the face, and limits the growth by assumption. A lack of deposition by the precursor alone, or a window's upper end, is therefore no sign that it's stable. In the other limit, if its carbon can also become graphite with no barrier, which may be too easy, the precursor alone first goes on depositing at 450 °C in rev-vdW-DF2. Only bare C atoms and chains become graphite, so any other fragments can jam the face, and delay that by over 100 K. Near or below the simulated amounts of N*, DFT's layers rebuild the face or react, so their saturation is unsure, and a real face may go on reacting.", "rev-vdW-DF2": 523.0, "r²SCAN+rVV10": 548.0, "optB88-vdW": 523.0}, {"member": "Sc(MeCp)3", "note": "None up to 923 K in RPBE. Perhaps lower in rev-vdW-DF2, r²SCAN+rVV10 and optB88-vdW. With shared crowding, 373 K. Any metal from the precursor by itself grows at this compound face's rates, though it would soon cover the face, so such growth may be false. As the precursor lands, a ligand already lets go of much of its hold on the metal, so its binding includes that, and its first barriers aren't those of the whole molecule. Whether a search finds such a form is partly chance, and can make similar precursors' binding differ by over 2 eV. The precursor's carbon has no sink in the model's main runs, so any that stays shuts the face, and limits the growth by assumption. A lack of deposition by the precursor alone, or a window's upper end, is therefore no sign that it's stable. In the other limit, if its carbon can also become graphite with no barrier, which may be too easy, the precursor alone first goes on depositing at 325 °C in rev-vdW-DF2. Only bare C atoms and chains become graphite, so any other fragments can jam the face, and delay that by over 100 K.", "rev-vdW-DF2": 323.0, "r²SCAN+rVV10": 323.0, "optB88-vdW": 323.0}, {"member": "Sc(N(CH3)2)3", "note": "Perhaps lower in rev-vdW-DF2, r²SCAN+rVV10, optB88-vdW and RPBE. Any metal from the precursor by itself grows at this compound face's rates, though it would soon cover the face, so such growth may be false. The precursor's carbon has no sink in the model's main runs, so any that stays shuts the face, and limits the growth by assumption. A lack of deposition by the precursor alone, or a window's upper end, is therefore no sign that it's stable. In the other limit, if its carbon can also become graphite with no barrier, which may be too easy, the precursor alone first goes on depositing at 425 °C in rev-vdW-DF2. Only bare C atoms and chains become graphite, so any other fragments can jam the face, and delay that by over 100 K. Near or below the simulated amounts of N*, DFT's layers rebuild the face or react, so their saturation is unsure, and a real face may go on reacting.", "rev-vdW-DF2": 323.0, "r²SCAN+rVV10": 323.0, "optB88-vdW": 323.0, "RPBE": 323.0}, {"member": "Sc(acac)3", "note": "Perhaps lower in rev-vdW-DF2, r²SCAN+rVV10, optB88-vdW and RPBE. As the precursor lands, a ligand already lets go of much of its hold on the metal, so its binding includes that, and its first barriers aren't those of the whole molecule. Whether a search finds such a form is partly chance, and can make similar precursors' binding differ by over 2 eV. The precursor's carbon has no sink in the model's main runs, so any that stays shuts the face, and limits the growth by assumption. A lack of deposition by the precursor alone, or a window's upper end, is therefore no sign that it's stable. In the other limit, if its carbon can also become graphite with no barrier, which may be too easy, the precursor alone still stops up to 650 °C in rev-vdW-DF2. Other residues, or fragments that don't reach bare C, can still shut the face, so that is no sign of stability either. Near or below the simulated amounts of O*, DFT's layers rebuild the face or react, so their saturation is unsure, and a real face may go on reacting.", "rev-vdW-DF2": 323.0, "r²SCAN+rVV10": 323.0, "optB88-vdW": 323.0, "RPBE": 323.0}, {"member": "ScCp2Cl", "note": "Perhaps lower in rev-vdW-DF2, r²SCAN+rVV10, optB88-vdW and RPBE. The precursor's carbon has no sink in the model's main runs, so any that stays shuts the face, and limits the growth by assumption. A lack of deposition by the precursor alone, or a window's upper end, is therefore no sign that it's stable. In the other limit, if its carbon can also become graphite with no barrier, which may be too easy, the precursor alone first goes on depositing at 400 °C in rev-vdW-DF2. Only bare C atoms and chains become graphite, so any other fragments can jam the face, and delay that by over 100 K.", "rev-vdW-DF2": 323.0, "r²SCAN+rVV10": 323.0, "optB88-vdW": 323.0, "RPBE": 323.0}, {"member": "ScCp3", "note": "Perhaps lower in rev-vdW-DF2, r²SCAN+rVV10, optB88-vdW and RPBE. As the precursor lands, a ligand already lets go of much of its hold on the metal, so its binding includes that, and its first barriers aren't those of the whole molecule. Whether a search finds such a form is partly chance, and can make similar precursors' binding differ by over 2 eV. The precursor's carbon has no sink in the model's main runs, so any that stays shuts the face, and limits the growth by assumption. A lack of deposition by the precursor alone, or a window's upper end, is therefore no sign that it's stable. In the other limit, if its carbon can also become graphite with no barrier, which may be too easy, the precursor alone first goes on depositing at 425 °C in rev-vdW-DF2. Only bare C atoms and chains become graphite, so any other fragments can jam the face, and delay that by over 100 K.", "rev-vdW-DF2": 323.0, "r²SCAN+rVV10": 323.0, "optB88-vdW": 323.0, "RPBE": 323.0}]}, {"quantity": "the lowest temperature at which the precursor by itself goes on depositing if its carbon can also become graphite with no barrier, in K", "methods_and_checks": ["Our own mean-field simulations of thermal ALD on one face of the film, every 25 °C from 50 to 650 °C, with rate constants from plane-wave DFT: rev-vdW-DF2's structures and vibrations, and each functional's single points. Doses are 10 Pa of the precursor for 2 s and 100 Pa of each co-reactant for 10 s. optB88-vdW is close kin to rev-vdW-DF2, and RPBE has no dispersion, which can give a molecule a false barrier to landing. The model has only the film's own surface and buries free carbon only where a quantity says so, so it can miss the decomposition that ends a real window. It assumes that by-products never return, so that an uphill cycle can run, that a dose of Si or B limits itself, and that just one layer of a compound film can react in a cycle, and mixes freely. It also assumes that H and a co-reactant's own species don't crowd the precursor's, though in DFT's layers they do. Many windows rest on that, so a note gives rev-vdW-DF2's value with shared crowding where it differs. Each cycle has its own list of steps, whose choice can change a carbon-bearing precursor's growth hundreds of times, and decide whether there is any. A full layer can jam, since a step's products need their whole size in it, which can give a false lack of growth. Growth can be very sensitive to those sizes: making one residue 7% smaller cut one cycle's a hundredfold, and giving fragments that differ only in H their own sizes, in place of one, moved some onsets by over 200 K, in several functionals alike. Growth counts as the film's where it's near its composition, the precursor doesn't go on depositing with its residues, and no one foreign solid stays favoured, with over one atom a nm² of its foreign elements on the face, through all the doses (in unlimited growth, the precursor's) of the last cycle, or of most of the last ones where they swing. One usually is after some dose, so a real film may be impure. Growth doesn't count as self-limited where a longer dose of the precursor, or of a co-reactant with Al or Zn, was found to raise the deposit steeply, to several layers. All four functionals put every checked deposition from a halide, a carbonyl or RuO4 too far uphill, by about half of its enthalpy's mean size, so a lack of growth, or etching, may be false even where they agree. This model missed our pass mark against published processes (70% of each outcome right, and temperatures within 50 K, better than guessing their median and 75% in order). So did an earlier version, whose cases guided its changes. It ran at its own doses, on flat faces, and is fitted to no case, but wasn't built blind to any. Growth counted, self-limited or not, at any temperature that the paper tried, unless one foreign solid stayed favoured. The figures are rev-vdW-DF2's. Its new cases are too few for a pass. Of 6 processes that grew the metal, it grew it in 3, but all of those are just old cases with one more dose. In 6 that grew an oxide or a nitride, it grew no metal, but nothing else either. For 7 precursors, its temperatures of decomposition were a mean 219 K from the published ones (42% of the absolute temperature; +162 K with its sign), or 120 K (23%; +40 K) if their carbon can become graphite, against 85 K for guessing their median. Many of the published ones are only upper bounds, and one is disputed. On the old cases, which are no test of the changes, it grew the metal in 19 of the 24 that did (RPBE in 4, and rev-vdW-DF2 in 2 if every adsorbate crowds every other), and wrongly in 3 of the 11 that didn't. It was off by 78 K (16%; +58 K) in 18 lowest reported temperatures of growth, against 47 K for guessing, and by 267 K (50%; +255 K) in 8 of decomposition, or 126 K (24%; +37 K) with graphite, against 86 K. Temperatures outside 50 to 650 °C count as those ends, and without graphite 9 of the 15 precursors didn't decompose below 650 °C. Most of the processes that grew the metal burn the ligands of Ru, Rh or Ir, and none confirms the model's growth from a chloride, or of a silicide or an aluminide. The model also missed our pass mark on published processes for Co, Cu, Ni, Pt, W and four nitrides, with no silicide or aluminide among them. They were listed beforehand, but the model was then changed after runs on closely related cycles, and a few weren't calculated. In rev-vdW-DF2 it grew the metal in 13 of 15 that did (7 if every adsorbate crowds every other, and 4 in RPBE), though two of those were only a Cu precursor's own decomposition. The count stayed at 13 until more of nitrogen's steps were added, which made it 14, but that came after these results had been seen, so the gain is no test. It grew the metal in just 2 of 12 more that had been set aside as poorer tests. It grew a conducting nitride in 2 of 10 that did, and only from 450 °C. Of 28 that gave an oxide, another nitride or nothing, it wrongly grew the conductor in 11 (4 with that crowding), and nothing in 14. With O₂ or O₃ as the only co-reactant, all 12 processes of Co, Cu, Ni and W really gave oxides, but it gave the metal in 7. It was off by a mean 122 K (23% of the absolute temperature; +89 K with its sign) in 11 lowest reported temperatures of growth, most of all on the nitrides, against 79 K for guessing their median. In 11 temperatures of decomposition, many only bounds and none on Cu or Ni, it was off by 264 K (51%; +264 K), or 135 K (26%; +84 K) with graphite, against 66 K. Those figures count as 650 °C the 2 that didn't grow below that, and the 7 that didn't decompose (1 with graphite)."], "members": [{"member": "Sc(Me-amd)3", "note": "No temperature can be given in RPBE. With shared crowding, 773 K. The precursor's carbon has no sink in the model's main runs, so any that stays shuts the face, and limits the growth by assumption. A lack of deposition by the precursor alone, or a window's upper end, is therefore no sign that it's stable. In the other limit, if its carbon can also become graphite with no barrier, which may be too easy, the precursor alone first goes on depositing at 475 °C in rev-vdW-DF2. Only bare C atoms and chains become graphite, so any other fragments can jam the face, and delay that by over 100 K. Near or below the simulated amounts of N*, DFT's layers rebuild the face or react, so their saturation is unsure, and a real face may go on reacting.", "rev-vdW-DF2": 748.0, "r²SCAN+rVV10": 823.0, "optB88-vdW": 773.0}, {"member": "Sc(Me-amd)Cp2", "note": "No temperature can be given in RPBE. As the precursor lands, a ligand already lets go of much of its hold on the metal, so its binding includes that, and its first barriers aren't those of the whole molecule. Whether a search finds such a form is partly chance, and can make similar precursors' binding differ by over 2 eV. The precursor's carbon has no sink in the model's main runs, so any that stays shuts the face, and limits the growth by assumption. A lack of deposition by the precursor alone, or a window's upper end, is therefore no sign that it's stable. In the other limit, if its carbon can also become graphite with no barrier, which may be too easy, the precursor alone first goes on depositing at 450 °C in rev-vdW-DF2. Only bare C atoms and chains become graphite, so any other fragments can jam the face, and delay that by over 100 K. Near or below the simulated amounts of N*, DFT's layers rebuild the face or react, so their saturation is unsure, and a real face may go on reacting.", "rev-vdW-DF2": 723.0, "r²SCAN+rVV10": 798.0, "optB88-vdW": 773.0}, {"member": "Sc(MeCp)3", "note": "No temperature can be given in RPBE. With shared crowding, 623 K. Any metal from the precursor by itself grows at this compound face's rates, though it would soon cover the face, so such growth may be false. As the precursor lands, a ligand already lets go of much of its hold on the metal, so its binding includes that, and its first barriers aren't those of the whole molecule. Whether a search finds such a form is partly chance, and can make similar precursors' binding differ by over 2 eV. The precursor's carbon has no sink in the model's main runs, so any that stays shuts the face, and limits the growth by assumption. A lack of deposition by the precursor alone, or a window's upper end, is therefore no sign that it's stable. In the other limit, if its carbon can also become graphite with no barrier, which may be too easy, the precursor alone first goes on depositing at 325 °C in rev-vdW-DF2. Only bare C atoms and chains become graphite, so any other fragments can jam the face, and delay that by over 100 K.", "rev-vdW-DF2": 598.0, "r²SCAN+rVV10": 623.0, "optB88-vdW": 573.0}, {"member": "Sc(N(CH3)2)3", "note": "With shared crowding, 673 K. Any metal from the precursor by itself grows at this compound face's rates, though it would soon cover the face, so such growth may be false. The precursor's carbon has no sink in the model's main runs, so any that stays shuts the face, and limits the growth by assumption. A lack of deposition by the precursor alone, or a window's upper end, is therefore no sign that it's stable. In the other limit, if its carbon can also become graphite with no barrier, which may be too easy, the precursor alone first goes on depositing at 425 °C in rev-vdW-DF2. Only bare C atoms and chains become graphite, so any other fragments can jam the face, and delay that by over 100 K. Near or below the simulated amounts of N*, DFT's layers rebuild the face or react, so their saturation is unsure, and a real face may go on reacting.", "rev-vdW-DF2": 698.0, "r²SCAN+rVV10": 748.0, "optB88-vdW": 673.0, "RPBE": 698.0}, {"member": "Sc(acac)3", "note": "No temperature can be given in rev-vdW-DF2, r²SCAN+rVV10 and optB88-vdW. As the precursor lands, a ligand already lets go of much of its hold on the metal, so its binding includes that, and its first barriers aren't those of the whole molecule. Whether a search finds such a form is partly chance, and can make similar precursors' binding differ by over 2 eV. The precursor's carbon has no sink in the model's main runs, so any that stays shuts the face, and limits the growth by assumption. A lack of deposition by the precursor alone, or a window's upper end, is therefore no sign that it's stable. In the other limit, if its carbon can also become graphite with no barrier, which may be too easy, the precursor alone still stops up to 650 °C in rev-vdW-DF2. Other residues, or fragments that don't reach bare C, can still shut the face, so that is no sign of stability either. Near or below the simulated amounts of O*, DFT's layers rebuild the face or react, so their saturation is unsure, and a real face may go on reacting.", "RPBE": 898.0}, {"member": "ScCp2Cl", "note": "With shared crowding, 748 K. The precursor's carbon has no sink in the model's main runs, so any that stays shuts the face, and limits the growth by assumption. A lack of deposition by the precursor alone, or a window's upper end, is therefore no sign that it's stable. In the other limit, if its carbon can also become graphite with no barrier, which may be too easy, the precursor alone first goes on depositing at 400 °C in rev-vdW-DF2. Only bare C atoms and chains become graphite, so any other fragments can jam the face, and delay that by over 100 K.", "rev-vdW-DF2": 673.0, "r²SCAN+rVV10": 748.0, "optB88-vdW": 698.0, "RPBE": 773.0}, {"member": "ScCp3", "note": "As the precursor lands, a ligand already lets go of much of its hold on the metal, so its binding includes that, and its first barriers aren't those of the whole molecule. Whether a search finds such a form is partly chance, and can make similar precursors' binding differ by over 2 eV. The precursor's carbon has no sink in the model's main runs, so any that stays shuts the face, and limits the growth by assumption. A lack of deposition by the precursor alone, or a window's upper end, is therefore no sign that it's stable. In the other limit, if its carbon can also become graphite with no barrier, which may be too easy, the precursor alone first goes on depositing at 425 °C in rev-vdW-DF2. Only bare C atoms and chains become graphite, so any other fragments can jam the face, and delay that by over 100 K.", "rev-vdW-DF2": 698.0, "r²SCAN+rVV10": 748.0, "optB88-vdW": 673.0, "RPBE": 698.0}]}, {"quantity": "the width of the film's window of self-limited growth up to 400 °C, in K (25 for each temperature in it)", "methods_and_checks": ["Our own mean-field simulations of thermal ALD on one face of the film, every 25 °C from 50 to 650 °C, with rate constants from plane-wave DFT: rev-vdW-DF2's structures and vibrations, and each functional's single points. Doses are 10 Pa of the precursor for 2 s and 100 Pa of each co-reactant for 10 s. optB88-vdW is close kin to rev-vdW-DF2, and RPBE has no dispersion, which can give a molecule a false barrier to landing. The model has only the film's own surface and buries free carbon only where a quantity says so, so it can miss the decomposition that ends a real window. It assumes that by-products never return, so that an uphill cycle can run, that a dose of Si or B limits itself, and that just one layer of a compound film can react in a cycle, and mixes freely. It also assumes that H and a co-reactant's own species don't crowd the precursor's, though in DFT's layers they do. Many windows rest on that, so a note gives rev-vdW-DF2's value with shared crowding where it differs. Each cycle has its own list of steps, whose choice can change a carbon-bearing precursor's growth hundreds of times, and decide whether there is any. A full layer can jam, since a step's products need their whole size in it, which can give a false lack of growth. Growth can be very sensitive to those sizes: making one residue 7% smaller cut one cycle's a hundredfold, and giving fragments that differ only in H their own sizes, in place of one, moved some onsets by over 200 K, in several functionals alike. Growth counts as the film's where it's near its composition, the precursor doesn't go on depositing with its residues, and no one foreign solid stays favoured, with over one atom a nm² of its foreign elements on the face, through all the doses (in unlimited growth, the precursor's) of the last cycle, or of most of the last ones where they swing. One usually is after some dose, so a real film may be impure. Growth doesn't count as self-limited where a longer dose of the precursor, or of a co-reactant with Al or Zn, was found to raise the deposit steeply, to several layers. All four functionals put every checked deposition from a halide, a carbonyl or RuO4 too far uphill, by about half of its enthalpy's mean size, so a lack of growth, or etching, may be false even where they agree. This model missed our pass mark against published processes (70% of each outcome right, and temperatures within 50 K, better than guessing their median and 75% in order). So did an earlier version, whose cases guided its changes. It ran at its own doses, on flat faces, and is fitted to no case, but wasn't built blind to any. Growth counted, self-limited or not, at any temperature that the paper tried, unless one foreign solid stayed favoured. The figures are rev-vdW-DF2's. Its new cases are too few for a pass. Of 6 processes that grew the metal, it grew it in 3, but all of those are just old cases with one more dose. In 6 that grew an oxide or a nitride, it grew no metal, but nothing else either. For 7 precursors, its temperatures of decomposition were a mean 219 K from the published ones (42% of the absolute temperature; +162 K with its sign), or 120 K (23%; +40 K) if their carbon can become graphite, against 85 K for guessing their median. Many of the published ones are only upper bounds, and one is disputed. On the old cases, which are no test of the changes, it grew the metal in 19 of the 24 that did (RPBE in 4, and rev-vdW-DF2 in 2 if every adsorbate crowds every other), and wrongly in 3 of the 11 that didn't. It was off by 78 K (16%; +58 K) in 18 lowest reported temperatures of growth, against 47 K for guessing, and by 267 K (50%; +255 K) in 8 of decomposition, or 126 K (24%; +37 K) with graphite, against 86 K. Temperatures outside 50 to 650 °C count as those ends, and without graphite 9 of the 15 precursors didn't decompose below 650 °C. Most of the processes that grew the metal burn the ligands of Ru, Rh or Ir, and none confirms the model's growth from a chloride, or of a silicide or an aluminide. The model also missed our pass mark on published processes for Co, Cu, Ni, Pt, W and four nitrides, with no silicide or aluminide among them. They were listed beforehand, but the model was then changed after runs on closely related cycles, and a few weren't calculated. In rev-vdW-DF2 it grew the metal in 13 of 15 that did (7 if every adsorbate crowds every other, and 4 in RPBE), though two of those were only a Cu precursor's own decomposition. The count stayed at 13 until more of nitrogen's steps were added, which made it 14, but that came after these results had been seen, so the gain is no test. It grew the metal in just 2 of 12 more that had been set aside as poorer tests. It grew a conducting nitride in 2 of 10 that did, and only from 450 °C. Of 28 that gave an oxide, another nitride or nothing, it wrongly grew the conductor in 11 (4 with that crowding), and nothing in 14. With O₂ or O₃ as the only co-reactant, all 12 processes of Co, Cu, Ni and W really gave oxides, but it gave the metal in 7. It was off by a mean 122 K (23% of the absolute temperature; +89 K with its sign) in 11 lowest reported temperatures of growth, most of all on the nitrides, against 79 K for guessing their median. In 11 temperatures of decomposition, many only bounds and none on Cu or Ni, it was off by 264 K (51%; +264 K), or 135 K (26%; +84 K) with graphite, against 66 K. Those figures count as 650 °C the 2 that didn't grow below that, and the 7 that didn't decompose (1 with graphite)."], "members": [{"member": "Sc(Me-amd)3", "note": "The precursor's carbon has no sink in the model's main runs, so any that stays shuts the face, and limits the growth by assumption. A lack of deposition by the precursor alone, or a window's upper end, is therefore no sign that it's stable. In the other limit, if its carbon can also become graphite with no barrier, which may be too easy, the precursor alone first goes on depositing at 475 °C in rev-vdW-DF2. Only bare C atoms and chains become graphite, so any other fragments can jam the face, and delay that by over 100 K. Near or below the simulated amounts of N*, DFT's layers rebuild the face or react, so their saturation is unsure, and a real face may go on reacting.", "rev-vdW-DF2": 0.0, "r²SCAN+rVV10": 0.0, "optB88-vdW": 0.0, "RPBE": 0.0}, {"member": "Sc(Me-amd)Cp2", "note": "As the precursor lands, a ligand already lets go of much of its hold on the metal, so its binding includes that, and its first barriers aren't those of the whole molecule. Whether a search finds such a form is partly chance, and can make similar precursors' binding differ by over 2 eV. The precursor's carbon has no sink in the model's main runs, so any that stays shuts the face, and limits the growth by assumption. A lack of deposition by the precursor alone, or a window's upper end, is therefore no sign that it's stable. In the other limit, if its carbon can also become graphite with no barrier, which may be too easy, the precursor alone first goes on depositing at 450 °C in rev-vdW-DF2. Only bare C atoms and chains become graphite, so any other fragments can jam the face, and delay that by over 100 K. Near or below the simulated amounts of N*, DFT's layers rebuild the face or react, so their saturation is unsure, and a real face may go on reacting.", "rev-vdW-DF2": 0.0, "r²SCAN+rVV10": 0.0, "optB88-vdW": 0.0, "RPBE": 0.0}, {"member": "Sc(MeCp)3", "note": "Any metal from the precursor by itself grows at this compound face's rates, though it would soon cover the face, so such growth may be false. As the precursor lands, a ligand already lets go of much of its hold on the metal, so its binding includes that, and its first barriers aren't those of the whole molecule. Whether a search finds such a form is partly chance, and can make similar precursors' binding differ by over 2 eV. The precursor's carbon has no sink in the model's main runs, so any that stays shuts the face, and limits the growth by assumption. A lack of deposition by the precursor alone, or a window's upper end, is therefore no sign that it's stable. In the other limit, if its carbon can also become graphite with no barrier, which may be too easy, the precursor alone first goes on depositing at 325 °C in rev-vdW-DF2. Only bare C atoms and chains become graphite, so any other fragments can jam the face, and delay that by over 100 K.", "rev-vdW-DF2": 0.0, "r²SCAN+rVV10": 0.0, "optB88-vdW": 0.0, "RPBE": 0.0}, {"member": "Sc(N(CH3)2)3", "note": "Any metal from the precursor by itself grows at this compound face's rates, though it would soon cover the face, so such growth may be false. The precursor's carbon has no sink in the model's main runs, so any that stays shuts the face, and limits the growth by assumption. A lack of deposition by the precursor alone, or a window's upper end, is therefore no sign that it's stable. In the other limit, if its carbon can also become graphite with no barrier, which may be too easy, the precursor alone first goes on depositing at 425 °C in rev-vdW-DF2. Only bare C atoms and chains become graphite, so any other fragments can jam the face, and delay that by over 100 K. Near or below the simulated amounts of N*, DFT's layers rebuild the face or react, so their saturation is unsure, and a real face may go on reacting.", "rev-vdW-DF2": 0.0, "r²SCAN+rVV10": 0.0, "optB88-vdW": 0.0, "RPBE": 0.0}, {"member": "Sc(acac)3", "note": "As the precursor lands, a ligand already lets go of much of its hold on the metal, so its binding includes that, and its first barriers aren't those of the whole molecule. Whether a search finds such a form is partly chance, and can make similar precursors' binding differ by over 2 eV. The precursor's carbon has no sink in the model's main runs, so any that stays shuts the face, and limits the growth by assumption. A lack of deposition by the precursor alone, or a window's upper end, is therefore no sign that it's stable. In the other limit, if its carbon can also become graphite with no barrier, which may be too easy, the precursor alone still stops up to 650 °C in rev-vdW-DF2. Other residues, or fragments that don't reach bare C, can still shut the face, so that is no sign of stability either. Near or below the simulated amounts of O*, DFT's layers rebuild the face or react, so their saturation is unsure, and a real face may go on reacting.", "rev-vdW-DF2": 0.0, "r²SCAN+rVV10": 0.0, "optB88-vdW": 0.0, "RPBE": 0.0}, {"member": "ScBr3", "note": "In rev-vdW-DF2 ScBr3's dose is over 10,000 times its vapour pressure at 50 to 325 °C, so it would probably just condense there. The model doesn't let it, so any growth there may be false.", "rev-vdW-DF2": 0.0, "r²SCAN+rVV10": 0.0, "optB88-vdW": 0.0, "RPBE": 0.0}, {"member": "ScCl3", "note": "In rev-vdW-DF2 ScCl3's dose is over 10,000 times its vapour pressure at 50 to 350 °C, so it would probably just condense there. The model doesn't let it, so any growth there may be false.", "rev-vdW-DF2": 0.0, "r²SCAN+rVV10": 0.0, "optB88-vdW": 0.0, "RPBE": 0.0}, {"member": "ScCp2Cl", "note": "The precursor's carbon has no sink in the model's main runs, so any that stays shuts the face, and limits the growth by assumption. A lack of deposition by the precursor alone, or a window's upper end, is therefore no sign that it's stable. In the other limit, if its carbon can also become graphite with no barrier, which may be too easy, the precursor alone first goes on depositing at 400 °C in rev-vdW-DF2. Only bare C atoms and chains become graphite, so any other fragments can jam the face, and delay that by over 100 K. Whether the film grows up to 400 °C in rev-vdW-DF2 is reversed if a metal atom can join or leave the film with one halogen, as at a kink.", "rev-vdW-DF2": 0.0, "r²SCAN+rVV10": 0.0, "optB88-vdW": 0.0, "RPBE": 0.0}, {"member": "ScCp3", "note": "As the precursor lands, a ligand already lets go of much of its hold on the metal, so its binding includes that, and its first barriers aren't those of the whole molecule. Whether a search finds such a form is partly chance, and can make similar precursors' binding differ by over 2 eV. The precursor's carbon has no sink in the model's main runs, so any that stays shuts the face, and limits the growth by assumption. A lack of deposition by the precursor alone, or a window's upper end, is therefore no sign that it's stable. In the other limit, if its carbon can also become graphite with no barrier, which may be too easy, the precursor alone first goes on depositing at 425 °C in rev-vdW-DF2. Only bare C atoms and chains become graphite, so any other fragments can jam the face, and delay that by over 100 K.", "rev-vdW-DF2": 0.0, "r²SCAN+rVV10": 0.0, "optB88-vdW": 0.0, "RPBE": 0.0}, {"member": "ScI3", "note": "In rev-vdW-DF2 ScI3's dose is over 10,000 times its vapour pressure at 50 to 325 °C, so it would probably just condense there. The model doesn't let it, so any growth there may be false. Whether the film grows up to 400 °C in rev-vdW-DF2 is reversed if a metal atom can join or leave the film with one halogen, as at a kink.", "rev-vdW-DF2": 0.0, "r²SCAN+rVV10": 0.0, "optB88-vdW": 0.0, "RPBE": 0.0}]}]}